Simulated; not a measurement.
{"formula": "HoMo3B7", "space_group": "Pnma", "property": "Bader charges", "method": {"name": "r²SCAN, with Bader's analysis of the density", "program": "our DFT code", "known_error": "In our tests on ten compounds of lanthanides with 4f in the core, our DFT code's charge on the lanthanide was 0.03 to 0.08 e higher than VASP's, and no other element's differed by more."}, "notes": ["Sites are numbered by element in the order of the structure's list, and are given only where an element's atoms differ by 0.05 e or more.", "A Bader charge is not an oxidation state: in a salt it's usually smaller, and in an alloy it also counts how the atoms share the space.", "Our own script averages the atoms' charges, and gives any maximum of the density on a bond between two like atoms of a non-metal or metalloid to those atoms.", "Electrons between the atoms, as in an electride, count as an atom's unless the density has a maximum there.", "The remaining notes are on the crystal's structure and ground state.", "Ho is calculated as trivalent, with its 4f electrons held in the core, so their moment and levels are left out. Its PAW file is pslibrary's, regenerated with an added f projector that was set by agreement with VASP."], "values": {"mean_charges_e": {"Ho": 1.58, "Mo": 0.86, "B": -0.6}, "charges_of_unlike_sites_e": {"Mo1": 1.04, "Mo2": 0.76, "Mo3": 0.8, "B1": -0.75, "B2": -0.57, "B3": -0.54, "B4": -0.58, "B5": -0.62, "B6": -0.59, "B7": -0.51}, "mean_basin_volumes_Å3": {"Ho": 13.8, "Mo": 12.6, "B": 8.2}}, "structure": {"cell": {"a": 11, "b": 3.092, "c": 12.825}, "sites": [["Ho", "4c", 0.0513, 0.25, 0.1918], ["Mo", "4c", 0.118, 0.25, 0.4732], ["Mo", "4c", 0.1598, 0.25, 0.9359], ["Mo", "4c", 0.1842, 0.25, 0.7018], ["B", "4c", 0.251, 0.25, 0.3265], ["B", "4c", 0.2694, 0.25, 0.0817], ["B", "4c", 0.3141, 0.25, 0.567], ["B", "4c", 0.334, 0.25, 0.8328], ["B", "4c", 0.4322, 0.25, 0.1157], ["B", "4c", 0.4625, 0.25, 0.5183], ["B", "4c", 0.4893, 0.25, 0.8626]], "relaxed_in": "r²SCAN", "starting_structure": "a measured one from the Crystallography Open Database"}, "ground_state": {"method": "r²SCAN", "program": "our DFT code", "energy_above_hull_meV_per_atom": 0, "magnetic_order_without_4f_moments": "none"}, "run_times": {"this_property": ["Our DFT code, r²SCAN single point with Bader charges (44 atoms, 216 k-points): 61 s on 16 vCPUs (AMD EPYC)."]}}